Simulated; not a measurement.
{"series": "Wet etching by HF, with 3 further water molecules: Si–OSiH₃, with OH or F on the centre", "what_changes": "the number of F groups on the centre", "about": "These values are gathered from the members' own records, and the series may have further members that aren't given here. A pair of members is compared in the methods that have both. The methods disagree on it if two put it in opposite orders, each by more than any stated margin, and it's otherwise too close to tell if one is within that margin. Signs are counted likewise. A percentage is null where the mean size is within the margin. Agreement between methods doesn't show that they're right.", "quantities": [{"quantity": "the free-energy barrier at 25 °C, in kJ/mol, as the largest rise from the separate reactants, their complex or an intermediate", "methods_and_checks": ["Each cluster is a free molecule, whose name gives the bond that breaks after a dash, or as atoms 1 and 2 of its SMILES, and one step's rate isn't a film's etch rate. The functionals' values are def2-TZVPD single points by PySCF 2.15.1, in SMD water unless another continuum is named, on B3LYP-D4's structures, which a learned potential proposed, and with B3LYP-D4's vibrations. Any CCSD(T) is Psi4 1.11's DLPNO, with MP2's correction to the basis limit and ωB97M-V's solvation. The separate reactants are the cluster alone, and the etchant with its waters, each at 1 mol/L but for water, which is pure. Every method's barrier is along the path whose top is the lowest found by ωB97M-V, though it may start from a minimum beside that path, and every method's highest free energy is on that same path, which needn't be the lowest by the other methods. These calculations missed their check against measurements. ωB97M-V's barriers are 13 kJ/mol (17%) off on average for molecules in water, and order 49 of 53 clearly different pairs rightly, but its differences are about as far off as the measured ones are large. Against films' etch rates it's 27 kJ/mol (30%) off for Si, Ge and their compounds, and 44 (54%) too low for metals' oxides. It orders only 24 of 35 clear pairs of films rightly, and wrongly makes nitride faster than silica in dilute HF, and Ge slower than Si in H₂O₂."], "members": [{"member": "Si(OH)₃–OSiH₃", "note": "Associative.", "ωB97M-V": 56.7, "PBE0-D3(BJ)": 58.3, "r²SCAN-D4": 49.1, "LC-ωPBE-D3(BJ)": 59.0, "CCSD(T)": 66.8, "ωB97M-V in C-PCM": 67.5}, {"member": "Si(OH)₂F–OSiH₃", "note": "Associative.", "ωB97M-V": 40.9, "PBE0-D3(BJ)": 45.0, "r²SCAN-D4": 37.7, "LC-ωPBE-D3(BJ)": 47.3, "CCSD(T)": 52.0, "ωB97M-V in C-PCM": 51.6}, {"member": "Si(OH)F₂–OSiH₃", "note": "Associative.", "ωB97M-V": 35.2, "PBE0-D3(BJ)": 38.0, "r²SCAN-D4": 29.0, "LC-ωPBE-D3(BJ)": 38.4, "CCSD(T)": 46.0, "ωB97M-V in C-PCM": 42.0}, {"member": "SiF₃–OSiH₃", "note": "Associative.", "ωB97M-V": 33.7, "PBE0-D3(BJ)": 37.6, "r²SCAN-D4": 28.6, "LC-ωPBE-D3(BJ)": 37.8, "CCSD(T)": 44.5, "ωB97M-V in C-PCM": 44.2}], "agreement": {"margin": 4.0, "all methods": {"on_each_member's_sign": {"agree": 4, "disagree": 0}, "on_each_pair's_order": {"agree": 5, "disagree": 0, "too_close_to_tell": 1}}, "PBE0-D3(BJ) against ωB97M-V": {"on_each_member's_sign": {"agree": 4, "disagree": 0}, "on_each_pair's_order": {"agree": 5, "disagree": 0, "too_close_to_tell": 1}, "mean_difference": 3.1, "mean_absolute_difference_as_percent_of_the_mean_size": 7.4, "mean_absolute_difference_in_changes_between_members_as_percent_of_their_mean_size": 11.5}, "r²SCAN-D4 against ωB97M-V": {"on_each_member's_sign": {"agree": 4, "disagree": 0}, "on_each_pair's_order": {"agree": 5, "disagree": 0, "too_close_to_tell": 1}, "mean_difference": -5.53, "mean_absolute_difference_as_percent_of_the_mean_size": 13.3, "mean_absolute_difference_in_changes_between_members_as_percent_of_their_mean_size": 19.1}, "LC-ωPBE-D3(BJ) against ωB97M-V": {"on_each_member's_sign": {"agree": 4, "disagree": 0}, "on_each_pair's_order": {"agree": 5, "disagree": 0, "too_close_to_tell": 1}, "mean_difference": 4.0, "mean_absolute_difference_as_percent_of_the_mean_size": 9.6, "mean_absolute_difference_in_changes_between_members_as_percent_of_their_mean_size": 17.7}, "CCSD(T) against ωB97M-V": {"on_each_member's_sign": {"agree": 4, "disagree": 0}, "on_each_pair's_order": {"agree": 5, "disagree": 0, "too_close_to_tell": 1}, "mean_difference": 10.7, "mean_absolute_difference_as_percent_of_the_mean_size": 25.7, "mean_absolute_difference_in_changes_between_members_as_percent_of_their_mean_size": 4.0}, "ωB97M-V in C-PCM against ωB97M-V": {"on_each_member's_sign": {"agree": 4, "disagree": 0}, "on_each_pair's_order": {"agree": 5, "disagree": 0, "too_close_to_tell": 1}, "mean_difference": 9.7, "mean_absolute_difference_as_percent_of_the_mean_size": 23.3, "mean_absolute_difference_in_changes_between_members_as_percent_of_their_mean_size": 16.3}}}, {"quantity": "the path's highest free energy above the separate reactants at 25 °C, in kJ/mol", "methods_and_checks": ["Each cluster is a free molecule, whose name gives the bond that breaks after a dash, or as atoms 1 and 2 of its SMILES, and one step's rate isn't a film's etch rate. The functionals' values are def2-TZVPD single points by PySCF 2.15.1, in SMD water unless another continuum is named, on B3LYP-D4's structures, which a learned potential proposed, and with B3LYP-D4's vibrations. Any CCSD(T) is Psi4 1.11's DLPNO, with MP2's correction to the basis limit and ωB97M-V's solvation. The separate reactants are the cluster alone, and the etchant with its waters, each at 1 mol/L but for water, which is pure. Every method's barrier is along the path whose top is the lowest found by ωB97M-V, though it may start from a minimum beside that path, and every method's highest free energy is on that same path, which needn't be the lowest by the other methods. These calculations missed their check against measurements. ωB97M-V's barriers are 13 kJ/mol (17%) off on average for molecules in water, and order 49 of 53 clearly different pairs rightly, but its differences are about as far off as the measured ones are large. Against films' etch rates it's 27 kJ/mol (30%) off for Si, Ge and their compounds, and 44 (54%) too low for metals' oxides. It orders only 24 of 35 clear pairs of films rightly, and wrongly makes nitride faster than silica in dilute HF, and Ge slower than Si in H₂O₂."], "members": [{"member": "Si(OH)₃–OSiH₃", "ωB97M-V": 56.7, "PBE0-D3(BJ)": 58.3, "r²SCAN-D4": 49.1, "LC-ωPBE-D3(BJ)": 59.0, "CCSD(T)": 66.8, "ωB97M-V in C-PCM": 67.5}, {"member": "Si(OH)₂F–OSiH₃", "ωB97M-V": 40.9, "PBE0-D3(BJ)": 45.0, "r²SCAN-D4": 37.7, "LC-ωPBE-D3(BJ)": 47.3, "CCSD(T)": 52.0, "ωB97M-V in C-PCM": 51.6}, {"member": "Si(OH)F₂–OSiH₃", "ωB97M-V": 35.2, "PBE0-D3(BJ)": 38.0, "r²SCAN-D4": 29.0, "LC-ωPBE-D3(BJ)": 38.4, "CCSD(T)": 46.0, "ωB97M-V in C-PCM": 42.0}, {"member": "SiF₃–OSiH₃", "ωB97M-V": 33.7, "PBE0-D3(BJ)": 37.6, "r²SCAN-D4": 26.2, "LC-ωPBE-D3(BJ)": 37.8, "CCSD(T)": 44.5, "ωB97M-V in C-PCM": 44.2}], "agreement": {"margin": 4.0, "all methods": {"on_each_member's_sign": {"agree": 4, "disagree": 0}, "on_each_pair's_order": {"agree": 5, "disagree": 0, "too_close_to_tell": 1}}, "PBE0-D3(BJ) against ωB97M-V": {"on_each_member's_sign": {"agree": 4, "disagree": 0}, "on_each_pair's_order": {"agree": 5, "disagree": 0, "too_close_to_tell": 1}, "mean_difference": 3.1, "mean_absolute_difference_as_percent_of_the_mean_size": 7.4, "mean_absolute_difference_in_changes_between_members_as_percent_of_their_mean_size": 11.5}, "r²SCAN-D4 against ωB97M-V": {"on_each_member's_sign": {"agree": 4, "disagree": 0}, "on_each_pair's_order": {"agree": 5, "disagree": 0, "too_close_to_tell": 1}, "mean_difference": -6.13, "mean_absolute_difference_as_percent_of_the_mean_size": 14.7, "mean_absolute_difference_in_changes_between_members_as_percent_of_their_mean_size": 19.4}, "LC-ωPBE-D3(BJ) against ωB97M-V": {"on_each_member's_sign": {"agree": 4, "disagree": 0}, "on_each_pair's_order": {"agree": 5, "disagree": 0, "too_close_to_tell": 1}, "mean_difference": 4.0, "mean_absolute_difference_as_percent_of_the_mean_size": 9.6, "mean_absolute_difference_in_changes_between_members_as_percent_of_their_mean_size": 17.7}, "CCSD(T) against ωB97M-V": {"on_each_member's_sign": {"agree": 4, "disagree": 0}, "on_each_pair's_order": {"agree": 5, "disagree": 0, "too_close_to_tell": 1}, "mean_difference": 10.7, "mean_absolute_difference_as_percent_of_the_mean_size": 25.7, "mean_absolute_difference_in_changes_between_members_as_percent_of_their_mean_size": 4.0}, "ωB97M-V in C-PCM against ωB97M-V": {"on_each_member's_sign": {"agree": 4, "disagree": 0}, "on_each_pair's_order": {"agree": 5, "disagree": 0, "too_close_to_tell": 1}, "mean_difference": 9.7, "mean_absolute_difference_as_percent_of_the_mean_size": 23.3, "mean_absolute_difference_in_changes_between_members_as_percent_of_their_mean_size": 16.3}}}, {"quantity": "the free energy of the whole reaction with the neutral reagent, between separate molecules with no explicit water at 25 °C, in kJ/mol", "methods_and_checks": ["Each cluster is a free molecule, whose name gives the bond that breaks after a dash, or as atoms 1 and 2 of its SMILES, and one step's rate isn't a film's etch rate. The functionals' values are def2-TZVPD single points by PySCF 2.15.1, in SMD water unless another continuum is named, on B3LYP-D4's structures, which a learned potential proposed, and with B3LYP-D4's vibrations. Any CCSD(T) is Psi4 1.11's DLPNO, with MP2's correction to the basis limit and ωB97M-V's solvation. The separate reactants are the cluster alone, and the etchant with its waters, each at 1 mol/L but for water, which is pure.", "Against eight measured equilibria, ωB97M-V's net reactions are 28 kJ/mol (109%) too favourable for the four in which HF replaces a borate's OH, and 6 (47%) off on average for the rest.", "Against the NBS tables (Wagman et al., J. Phys. Chem. Ref. Data 11, Suppl. 2, 1982), ωB97M-V in SMD hydrates a lone HF 14 kJ/mol (43%) too weakly, and a water 4 kJ/mol (16%) too strongly, which by itself makes the side with HF too high."], "members": [{"member": "Si(OH)₃–OSiH₃", "ωB97M-V": -29.5, "PBE0-D3(BJ)": -27.8, "r²SCAN-D4": -32.4, "LC-ωPBE-D3(BJ)": -26.5, "CCSD(T)": -28.0, "ωB97M-V in C-PCM": -26.4}, {"member": "Si(OH)₂F–OSiH₃", "ωB97M-V": -25.3, "PBE0-D3(BJ)": -23.9, "r²SCAN-D4": -28.9, "LC-ωPBE-D3(BJ)": -22.0, "CCSD(T)": -24.2, "ωB97M-V in C-PCM": -21.9}, {"member": "Si(OH)F₂–OSiH₃", "ωB97M-V": -18.7, "PBE0-D3(BJ)": -17.5, "r²SCAN-D4": -22.7, "LC-ωPBE-D3(BJ)": -14.8, "CCSD(T)": -18.5, "ωB97M-V in C-PCM": -15.3}, {"member": "SiF₃–OSiH₃", "ωB97M-V": -10.3, "PBE0-D3(BJ)": -9.0, "r²SCAN-D4": -14.7, "LC-ωPBE-D3(BJ)": -5.9, "CCSD(T)": -10.4, "ωB97M-V in C-PCM": -7.1}], "agreement": {"margin": 4.0, "all methods": {"on_each_member's_sign": {"agree": 4, "disagree": 0}, "on_each_pair's_order": {"agree": 5, "disagree": 0, "too_close_to_tell": 1}}, "PBE0-D3(BJ) against ωB97M-V": {"on_each_member's_sign": {"agree": 4, "disagree": 0}, "on_each_pair's_order": {"agree": 5, "disagree": 0, "too_close_to_tell": 1}, "mean_difference": 1.4, "mean_absolute_difference_as_percent_of_the_mean_size": 6.7, "mean_absolute_difference_in_changes_between_members_as_percent_of_their_mean_size": 2.5}, "r²SCAN-D4 against ωB97M-V": {"on_each_member's_sign": {"agree": 4, "disagree": 0}, "on_each_pair's_order": {"agree": 5, "disagree": 0, "too_close_to_tell": 1}, "mean_difference": -3.72, "mean_absolute_difference_as_percent_of_the_mean_size": 17.8, "mean_absolute_difference_in_changes_between_members_as_percent_of_their_mean_size": 7.6}, "LC-ωPBE-D3(BJ) against ωB97M-V": {"on_each_member's_sign": {"agree": 4, "disagree": 0}, "on_each_pair's_order": {"agree": 6, "disagree": 0}, "mean_difference": 3.65, "mean_absolute_difference_as_percent_of_the_mean_size": 17.4, "mean_absolute_difference_in_changes_between_members_as_percent_of_their_mean_size": 7.5}, "CCSD(T) against ωB97M-V": {"on_each_member's_sign": {"agree": 4, "disagree": 0}, "on_each_pair's_order": {"agree": 5, "disagree": 0, "too_close_to_tell": 1}, "mean_difference": 0.675, "mean_absolute_difference_as_percent_of_the_mean_size": 3.5, "mean_absolute_difference_in_changes_between_members_as_percent_of_their_mean_size": 8.9}, "ωB97M-V in C-PCM against ωB97M-V": {"on_each_member's_sign": {"agree": 4, "disagree": 0}, "on_each_pair's_order": {"agree": 6, "disagree": 0}, "mean_difference": 3.28, "mean_absolute_difference_as_percent_of_the_mean_size": 15.6, "mean_absolute_difference_in_changes_between_members_as_percent_of_their_mean_size": 1.7}}}]}